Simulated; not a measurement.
{"formula": "ZrIr2", "space_group": "Fd-3m", "property": "phonon-limited electrical resistivity", "method": {"name": "An attempt at harmonic phonons and their coupling to the electrons by linear response in PBEsol, with spin–orbit coupling", "program": "dft", "known_error": "In our tests on 16 heavy metals it gave 0.6 to 1.3 times the measured resistivities, and typically 0.85 times."}, "notes": ["The second relaxation has no spin–orbit coupling.", "It's in PBEsol since we don't run r²SCAN's linear response with spin–orbit coupling.", "The remaining notes are on the crystal's structure and ground state.", "A real form can lie above another if it is made at high pressure or temperature. DFT can also misrank two forms, as r²SCAN puts rutile above anatase, and hcp Co above bcc."], "values": {"resistivity_300K_microohm_cm": null}, "structure": {"origin_choice": 2, "cell": {"a": 7.385}, "sites": [["Zr", "8a", 0.125, 0.125, 0.125], ["Ir", "16d", 0.5, 0.5, 0.5]], "relaxed_in": "r²SCAN", "starting_structure": "a measured one from the Crystallography Open Database"}, "ground_state": {"method": "r²SCAN", "program": "dft", "energy_above_hull_meV_per_atom": 117, "magnetic_order": "none"}, "notes_on_the_results": {"notes": ["No value is given. In PBEsol it has an imaginary harmonic phonon, of 10.1i meV at Γ. The crystal may distort, or be held by its atoms' own motion, or the functional may be wrong. Over the three modes of that frequency, Ir has 100% of the atoms' mean square displacement. Of the mean square motion between Ir and its nearest neighbours (Ir), nearly all is across the bonds. For the linear response, the crystal was first relaxed again in PBEsol, where its volume is 1.5% smaller.", "The remaining notes are on the crystal's structure and ground state.", "The crystal lies 117 meV per atom above another structure of this formula, one from Alexandria in space group I4_1/amd."]}, "run_times": {"this_property": ["PBEsol single point, 2 runs (6 atoms): 5 s (5×5×5 k-mesh) and 8 s (1,024 k-points) on 4 vCPUs (Intel Xeon).", "PBEsol relaxation (6 atoms, 7×7×7 k-mesh, 4 steps): 6 s on 4 vCPUs (Intel Xeon).", "PBEsol+SOC DFPT electron–phonon coupling with its ground state, Boltzmann resistivity and Eliashberg equations, stopped early after an imaginary phonon (6 atoms, 432 k-points, 16-point q-mesh): 2.4 min on 60 vCPUs (Intel Xeon).", "Together these used 2.4 vCPU-hours."]}}